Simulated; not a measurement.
{"formula": "CaRh2O6", "space_group": "P-31m", "property": "band gap", "method": {"name": "HSE06, without phonons or spin–orbit coupling", "program": "dft", "known_error": "In our one test on a magnet of a 4d or 5d metal HSE06's gap was about 2 eV wider than the measured one, and in 44 magnetic insulators of 3d metals it missed by 0.7 eV on average."}, "notes": ["Whether the gap is direct is judged in the zone of the magnetic cell, which is twice as large as the crystal's primitive cell and folds its bands.", "An atomic sphere holds only a third to three quarters of a 4d or 5d ion's spin.", "The remaining notes are on the crystal's structure and ground state.", "r²SCAN can choose the wrong magnetic order, or give one to a crystal that really has none."], "caution": "Some of these results are doubtful; see the notes after them.", "structure": {"cell": {"a": 5.138, "c": 4.976}, "sites": [["Ca", "1a", 0, 0, 0], ["Rh", "2d", "1/3", "2/3", 0.5], ["O", "6k", 0.3665, 0, 0.288]], "relaxed_in": "r²SCAN", "starting_structure": "a calculated one from the Alexandria database"}, "values": {"band_gap_eV": 1.14, "gap_type": "indirect, but nearly direct", "least_direct_gap_eV": 1.15, "sizes_of_the_largest_moments_within_atomic_spheres_μB": {"Rh": 0.83, "O": 0.35}}, "ground_state": {"method": "r²SCAN", "program": "dft", "energy_above_hull_meV_per_atom": 68, "band_gap_eV": 0.3, "magnetic_order": "antiferromagnetic"}, "notes_on_the_results": {"notes": ["HSE06 can hold up moments and open a false gap in a compound of a 4d or 5d metal that is really a metal, as many ruthenates and molybdates are.", "The remaining notes are on the crystal's structure and ground state.", "In its magnetic order, a distortion strains the crystal by up to 1.2% and shifts atoms by up to 0.03 Å, which is averaged out in the structure that is given.", "The ground state leaves out spin–orbit coupling, which is strong on Rh, and can change or remove the moments, and with them the order and any gap."]}, "run_times": {"this_property": ["HSE06 single point with band energies (18 atoms, 36 k-points, bands at 8 k-points, spin-polarised): 35 s on 16 vCPUs (AMD EPYC)."]}}